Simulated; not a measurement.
{"formula": "HfZrCSe", "space_group": "P6_3mc", "property": "orbital make-up of the electronic states", "method": {"name": "r²SCAN, with Löwdin's projections of the states", "program": "our DFT code", "known_error": "In our tests on 61 crystals, our DFT code and VASP agreed within 0.05 eV on a centre and 1 point on a share nine times in ten, but another choice of orbitals often changes a share by 10 to 60% of itself, and typically moves a centre by 0.1 eV, or by 0.3 for an early metal's d and 0.7 for a metal's p."}, "notes": ["Our DFT code projects the states on free atoms' orbitals, made orthogonal by Löwdin's method, and our own script averages over energy, so counts and shares are approximate.", "A shell's centre is the mean energy of the middle 80% of its filled states, over all its element's atoms, and its marks are the means around their 10% and 90% points. Its count includes its share of the bonds, so a formally empty shell has one too.", "Energies are from the Fermi level, and states are counted down to −17 eV. A shell may have gaps between its marks, so its centre is a mean and needn't be a level. Weight in a distant band can pull a mark far out, and the centre too.", "Densities of states are of both spins, and are converged to about 5%, except beside narrow peaks and in dips. Those at the Fermi level are averaged over about 0.1 eV, so beside a steep edge they take in its tail.", "The rest of the states lies in shells that aren't named, such as most elements' outer s, or in no orbital, as between the atoms. Most metals' empty p shells aren't projected on, so their neighbours' counts and shares take in part of that weight.", "These states are calculated without spin–orbit coupling, which would split Hf 5d and Se 4p."], "values": {"filled_shells": {"Hf 5d": {"electrons_per_atom": 2.9, "centre_eV": null, "lower_mark_eV": null, "upper_mark_eV": -0.9}, "Zr 4d": {"electrons_per_atom": 3.0, "centre_eV": -3.48, "lower_mark_eV": null, "upper_mark_eV": -0.8}, "C 2p": {"electrons_per_atom": 3.3, "centre_eV": -3.78, "lower_mark_eV": -5.3, "upper_mark_eV": -2.9}, "Se 4p": {"electrons_per_atom": 4.5, "centre_eV": -4.93, "lower_mark_eV": -6.7, "upper_mark_eV": -2.7}}, "states_at_the_fermi_level_per_eV_per_atom": 0.16, "mean_states_per_eV_per_atom_in_ranges_from_the_fermi_level": {"−1.5 to 0 eV": 0.26, "−0.3 to 0 eV": 0.15, "0 to 0.3 eV": 0.22, "0 to 1.5 eV": 0.34}, "shares_at_the_fermi_level_percent": {"Zr 4d": 50, "Hf 5d": 38, "C 2p": 4, "Se 4p": 3, "the rest": 4}, "states_at_the_fermi_level_per_eV_per_atom_of_its_element": {"Hf 5d": 0.24, "Zr 4d": 0.32, "C 2p": 0.027, "Se 4p": 0.021}}, "structure": {"cell": {"a": 3.459, "c": 12.493}, "sites": [["Hf", "2b", "1/3", "2/3", 0], ["Zr", "2b", "1/3", "2/3", 0.3099], ["C", "2a", 0, 0, 0.4089], ["Se", "2b", "1/3", "2/3", 0.653]], "relaxed_in": "r²SCAN", "starting_structure": "a calculated one from the Open Quantum Materials Database"}, "ground_state": {"method": "r²SCAN", "program": "our DFT code", "energy_above_hull_meV_per_atom": 0, "magnetic_order": "none"}, "notes_on_the_results": {"notes": ["Part of Hf 5d lies far down, among the s bands, which pull its lower mark down to −10.3 eV, and can pull its centre too, which comes out at −4.03 eV, so neither is given as a value.", "Part of Zr 4d lies far down, among the s bands, which pull its lower mark down to −9.0 eV, so that isn't given as a value.", "Within 1.5 eV of the Fermi level the density of states, per eV and atom and averaged over about 0.1 eV, is highest (0.43) at +0.50 eV. Within 1.5 eV of the Fermi level it is lowest (0.14) at −0.25 eV."]}, "run_times": {"this_property": ["Our DFT code, r²SCAN single point with density of states (8 atoms, 432 k-points, 2,904-point k-mesh for the density of states): 69 s on 4 vCPUs (AMD EPYC)."]}}